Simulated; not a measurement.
{"formula": "PrPdPb", "space_group": "P-62m", "property": "plasma frequency and Fermi velocity", "method": {"name": "r²SCAN", "program": "Our DFT code and BoltzTraP2 26.3.1", "known_error": "In our tests on 28 metals, its plasma frequencies missed the measured ones by 13% in the median and were mostly too high, most of all in the magnets Fe and FeSn, at 1.7 and 2.6 times the measured."}, "notes": ["BoltzTraP2 interpolated the bands from 108 irreducible k-points. The sums over the Fermi surface are at 300 K, without spin–orbit coupling. The plasma frequency is Drude's, unscreened. All electrons are taken to have one mean free path λ, which isn't calculated. Correlations that make electrons heavier are left out.", "The remaining notes are on the crystal's structure and ground state.", "Pr is calculated as trivalent, with its 4f electrons held in the core, so their moment and levels are left out. Its PAW file is pslibrary's, regenerated with an added f projector that was set by agreement with VASP.", "The ground state's values with spin–orbit coupling are our DFT code's without it, plus the changes that VASP finds in r²SCAN, since our DFT code can't add it with our PAW files that hold 4f electrons in the core."], "caution": "The crystal's structure or ground state is in some doubt; see the notes after the results.", "values": {"plasma_frequency_eV": 2.49, "rms_fermi_velocity_1e5_m_per_s": 3.91, "resistivity_times_mean_free_path_1e-16_ohm_m2": 31.9, "lowest_plasma_frequency_eV": 2.12, "highest_plasma_frequency_eV": 3.11, "resistivity_times_mean_free_path_along_best_axis_1e-16_ohm_m2": 20.8, "resistivity_times_mean_free_path_along_worst_axis_1e-16_ohm_m2": 43.3}, "structure": {"cell": {"a": 7.821, "c": 4.152}, "sites": [["Pr", "3f", 0.4083, 0, 0], ["Pd", "1a", 0, 0, 0], ["Pd", "2d", "1/3", "2/3", 0.5], ["Pb", "3g", 0.7435, 0, 0.5]], "relaxed_in": "r²SCAN", "starting_structure": "a calculated one from the Materials Project"}, "ground_state": {"method": "r²SCAN", "program": "our DFT code", "energy_above_hull_meV_per_atom": 0, "magnetic_order_without_4f_moments": "none"}, "notes_on_the_results": {"notes": ["The plasma frequency is 2.12 eV in the ab plane and 3.11 along c, with a root mean square of 2.49. On their own k-mesh, these sums have 0.38 states per eV and atom at the Fermi level.", "The resistivity times λ is 43.3 × 10⁻¹⁶ Ω m² in the ab plane and 20.8 along c, with a harmonic mean of 31.9.", "The remaining notes are on the crystal's structure and ground state.", "Learned potentials relaxed some other structures of this formula and put them higher, and DFT didn't calculate them, so one may still be lower."]}, "run_times": {"this_property": ["Our DFT code, r²SCAN single point with band energies (9 atoms, 250 k-points, bands at 42 k-points): 29 s on 4 vCPUs (AMD EPYC).", "Our DFT code, r²SCAN single point with band energies, 2 runs (9 atoms, 250 k-points): 18 s (bands at 108 k-points) and 24 s (bands at 320 k-points) on 16 vCPUs (AMD EPYC).", "BoltzTraP2, band interpolation and Boltzmann transport, 2 runs (9 atoms, 8 bands): 4 s (42 irreducible k-points) and 5 s (108 irreducible k-points) on 4 vCPUs (AMD EPYC).", "Together these used 14 vCPU-minutes."]}}